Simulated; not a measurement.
{"formula": "TiO2", "space_group": "P4_2/mnm", "property": "a dopant's or impurity's charge states, levels and formation energy", "of": {"defect": "Na on Ti's site"}, "series": ["Guests on Ti's site in TiO2 (P4_2/mnm)", "Na on Ti's site in different crystals"], "results": {"r²SCAN": {"method": {"name": "r²SCAN supercell at one k-point, searched from several starting structures in PBEsol, corrected for its size, and set against HSE06's band edges, with the energies of the states that are stable or nearly so from a larger supercell of 192 atoms", "program": "VASP 6.6.1 for the supercells and the alignment of the band edges, and our DFT code for the host's permittivities, gap in HSE06 and competing phases, with our own scripts for the search, the relaxations and the size correction", "known_error": "As it's run here, against 16 measured levels of s and p elements on a site (12 in Si or Ge), this method was 0.09 eV off on average, or 7% of the gap (34% at worst), where guessing mid-gap is 31% off. That passed our mark. It gave no value for 2 more. The tests of the method as it's run here weren't blind: the calculation, and our rules for which values count, were refined after results on those cases had been seen, though nothing was fitted to them. Formation energies were checked only for 8 interstitial 3d metals in Si, and were 0.43 eV (16%) from measured ones on average, and mostly too low.", "formation_energies": "They are VASP's, all lowered by 0.03 eV, which is our DFT code's difference from it on single points at a charge of −3, each with its own elements. That is because VASP's PAW files here are lighter. At a charge of +1 the shifted energy still lies about 0.15 eV above our DFT code's."}, "values": {"host_band_gap_in_HSE06_eV": 3.38, "stable_charges": [1, -1, -3], "transition_levels": [{"charges": "+1/-1", "above_valence_band_eV": 0.55, "below_conduction_band_eV": 2.83}, {"charges": "-1/-3", "above_valence_band_eV": 0.55, "below_conduction_band_eV": 2.82}], "formation_energy_with_fermi_level_at_valence_band_top_eV": {"+1": 4.67, "0": 5.33, "-1": 5.76, "-3": 6.87}, "formation_energy_with_fermi_level_in_mid_gap_eV": 1.8, "growth_for_these_energies": {"favours_the_defect": "most", "chemical_potentials_from_elements_at_0_K_eV": {"Na": -2.69, "Ti": -7.76}, "in_equilibrium_with": ["O₂ gas at 1000 K and 1 bar", "solid Na₄Ti₅O₁₂ from the Materials Project"]}, "further_charges_may_be_stable": true}, "bader_charges": {"method": "Bader's partition of r²SCAN's density in our DFT code, on VASP's structures and spins, in units of e. They are usually much smaller than formal charges.", "by_the_cell's_charge": {"+1": {"guest": 0.87, "atom_that_it_replaces": 2.38, "nearest_neighbours": [{"element": "O", "count": 6, "mean_charge": -0.87, "in_the_perfect_crystal": -1.19}]}, "−1": {"guest": 0.87, "atom_that_it_replaces": 2.38, "nearest_neighbours": [{"element": "O", "count": 6, "mean_charge": -1.04, "in_the_perfect_crystal": -1.19}]}, "−3": {"guest": 0.86, "atom_that_it_replaces": 2.38, "nearest_neighbours": [{"element": "O", "count": 6, "mean_charge": -1.13, "in_the_perfect_crystal": -1.19}]}}}, "second_code": {"method": "Our DFT code repeated the stable states in r²SCAN as single points on VASP's structures and spins, with its own PAW files and its own energies of the elements. It then searched each for a lower electronic state, with the spin free and the atoms held. The structures, the band edges, any change in a larger supercell and any hydrogen-like estimate are taken from the first calculation, so those aren't checked.", "levels_above_valence_band": {"(+1/−1)": {"VASP_eV": 0.55, "dft_eV": 0.57, "difference_as_percent_of_the_gap": 0.9}, "(−1/−3)": {"VASP_eV": 0.55, "dft_eV": 0.6, "difference_as_percent_of_the_gap": 1.4}}, "formation_energy_from_the_elements_in_mid_gap": {"VASP_eV": 6.9, "dft_eV": 6.87, "difference_as_percent": -0.4}, "search_by_charge": {"+1": "It found no state more than 0.05 eV lower.", "−1": "It found no state more than 0.05 eV lower.", "−3": "It found no state more than 0.05 eV lower."}}}, "HSE06": {"method": {"name": "HSE06 supercell at one k-point, with the atoms relaxed from where r²SCAN left them after a search in PBEsol, and corrected for its size, with r²SCAN's changes of energy in a larger supercell of 192 atoms", "program": "Our DFT code, after the semilocal runs in VASP 6.6.1, with our own scripts for the search, the relaxations and the size correction", "known_error": "As it's run here, against 18 measured levels of s and p elements on a site (13 in Si or Ge), this method was 0.08 eV off on average, or 9% of the gap (36% at worst), and mostly too high, where guessing mid-gap is 32% off. That passed our mark. The tests of the method as it's run here weren't blind: the calculation, and our rules for which values count, were refined after results on those cases had been seen, though nothing was fitted to them."}, "values": {"host_band_gap_eV": 3.42, "stable_charges": [1, -1, -3], "transition_levels": [{"charges": "+1/-1", "above_valence_band_eV": 0.72, "below_conduction_band_eV": 2.7}, {"charges": "-1/-3", "above_valence_band_eV": 0.82, "below_conduction_band_eV": 2.6}], "further_charges_may_be_stable": true}}, "DD-RSH-CAM": {"method": {"name": "DD-RSH-CAM supercell at one k-point, with the atoms relaxed from where r²SCAN left them after a search in PBEsol, and corrected for its size, with r²SCAN's changes of energy in a larger supercell of 192 atoms", "program": "Our DFT code, after the semilocal runs in VASP 6.6.1, with our own scripts for the search, the relaxations and the size correction", "known_error": "As it's run here, against 16 measured levels of s and p elements on a site (13 in Si or Ge), this method was 0.10 eV off on average, or 10% of the gap (42% at worst), and mostly too high, where guessing mid-gap is 31% off. That passed our mark. It gave no value for 2 more. The tests of the method as it's run here weren't blind: the calculation, and our rules for which values count, were refined after results on those cases had been seen, though nothing was fitted to them."}, "values": {"host_band_gap_eV": 4.12, "stable_charges": [1, -1, -3], "further_charges_may_be_stable": true, "transition_levels": [{"charges": "+1/-1", "above_valence_band_eV": 1.07, "below_conduction_band_eV": 3.04}, {"charges": "-1/-3", "above_valence_band_eV": 1.15, "below_conduction_band_eV": 2.96}]}}}, "formation_energy_from_the_elements_in_mid_gap": {"about": "The guest comes from its element at 0 K, and any atom that it replaces returns to its own, so no compound limits their chemical potentials. The Fermi level is in the middle of HSE06's gap, and each method has its own lowest charge there. The elements have r²SCAN's structures and magnetic orders in each method, but for weak moments and moves worth under 0.05 eV, and any change that r²SCAN found in a larger supercell is added in each. Unless it's noted otherwise, the r²SCAN and rev-vdW-DF2 values are VASP's, shifted by our DFT code's difference from it on single points in r²SCAN. The HSE06 value comes from the same code and supercells as its levels, with no dispersion forces. The rev-vdW-DF2 value comes from single points in VASP on r²SCAN's structures and spins, at each charge within 0.5 eV of the lowest in r²SCAN. HSE06's and rev-vdW-DF2's formation energies haven't been checked against measurements. HSE06's value rests on elemental Ti, and a hybrid is poorly suited to a metal with partly filled d bands.", "r²SCAN": {"program": "VASP, shifted towards our DFT code", "charge": -3, "energy_eV": 6.87}, "HSE06": {"program": "our DFT code", "charge": -3, "energy_eV": 7.21, "by_charge_with_fermi_level_at_valence_band_top_eV": {"+1": 9.26, "−1": 10.7, "−3": 12.33}}, "rev-vdW-DF2": {"program": "VASP, shifted towards our DFT code", "charge": -3, "energy_eV": 6.37}, "agreement": {"on_the_sign": "they agree", "spread_eV": 0.84, "spread_as_percent_of_the_mean_size": 12}}, "explaining_quantities": {"about": "These are for the first supercell, and the charges that came out stable, except those whose energy is only an estimate. Each functional relaxes from the last one's structure, and stops once it's predicted to gain under 8 meV more (16 in r²SCAN, after its first step), so distances may be a few hundredths of an Å off its own minimum, or still the last one's. One k-point can split bonds that should be equal, by as much as 6% for a soft centre in a narrow gap, and so a splitting of that size doesn't show a real distortion. A guest's move off its site may be false too. Orbitals are Kohn–Sham ones at the supercell's one k-point, which misses the band edges, and count from that functional's own valence-band top with no correction for the cell's charge, so they aren't transition levels. The nearest atoms needn't all be bonded.", "host_band_edges_on_r²SCAN's_structure_with_the_mean_potentials_aligned": {"r²SCAN": {"valence_band_top_eV": 0.0, "conduction_band_bottom_eV": 2.19}, "HSE06": {"valence_band_top_eV": -0.63, "conduction_band_bottom_eV": 2.75}}, "r²SCAN": {"moments_and_shares": "within VASP's atomic spheres", "nearest_atoms_of_the_replaced_atom_Å": {"O": [1.95, 1.95, 1.95, 1.95, 1.98, 1.98]}, "by_charge": {"+1": {"nearest_atoms_Å": {"O": [2.12, 2.18, 2.22, 2.33]}, "guest_off_its_site_Å": 0.11, "largest_move_of_a_host_atom_Å": 1.42, "the_cell's_moment_μB": 0, "highest_filled_orbital": {"eV": -0.2, "percent_on_the_guest": 0}, "lowest_empty_orbital": {"eV": 2.26, "percent_on_the_guest": 0}}, "-1": {"nearest_atoms_Å": {"O": [2.12, 2.15, 2.17, 2.29, 2.55]}, "guest_off_its_site_Å": 0.21, "largest_move_of_a_host_atom_Å": 0.91, "the_cell's_moment_μB": 0, "highest_filled_orbital": {"eV": -0.19, "percent_on_the_guest": 0}, "lowest_empty_orbital": {"eV": 2.44, "percent_on_the_guest": 0}}, "-3": {"no_atom_moved_in_this_functional": true, "nearest_atoms_Å": {"O": [2.12, 2.18, 2.18, 2.18, 2.18]}, "guest_off_its_site_Å": 0.01, "largest_move_of_a_host_atom_Å": 0.24, "the_cell's_moment_μB": 0, "highest_filled_orbital": {"eV": -0.17, "percent_on_the_guest": 0}, "lowest_empty_orbital": {"eV": 2.4, "percent_on_the_guest": 0}}}}, "HSE06": {"moments_and_shares": "Hirshfeld's and Voronoi's, in our DFT code", "nearest_atoms_of_the_replaced_atom_Å": {"O": [1.94, 1.94, 1.94, 1.94, 1.99, 1.99]}, "by_charge": {"+1": {"nearest_atoms_Å": {"O": [2.14, 2.19, 2.24, 2.35]}, "guest_off_its_site_Å": 0.1, "largest_move_of_a_host_atom_Å": 1.43, "the_cell's_moment_μB": 0, "highest_filled_orbital": {"eV": -0.25, "percent_on_the_guest": 0}, "lowest_empty_orbital": {"eV": 3.7, "percent_on_the_guest": 0}}, "-1": {"nearest_atoms_Å": {"O": [2.14, 2.16, 2.18, 2.32, 2.57]}, "guest_off_its_site_Å": 0.21, "largest_move_of_a_host_atom_Å": 0.93, "the_cell's_moment_μB": 0, "highest_filled_orbital": {"eV": -0.23, "percent_on_the_guest": 0}, "lowest_empty_orbital": {"eV": 3.63, "percent_on_the_guest": 0}}, "-3": {"nearest_atoms_Å": {"O": [2.15, 2.15, 2.19, 2.2, 2.2, 2.2]}, "guest_off_its_site_Å": 0.01, "largest_move_of_a_host_atom_Å": 0.27, "the_cell's_moment_μB": 0, "highest_filled_orbital": {"eV": -0.2, "percent_on_the_guest": 0}, "lowest_empty_orbital": {"eV": 3.58, "percent_on_the_guest": 0}}}}, "DD-RSH-CAM": {"moments_and_shares": "Hirshfeld's and Voronoi's, in our DFT code", "nearest_atoms_of_the_replaced_atom_Å": {"O": [1.94, 1.94, 1.94, 1.94, 1.99, 1.99]}, "by_charge": {"+1": {"nearest_atoms_Å": {"O": [2.1, 2.14, 2.15, 2.2, 2.24, 2.37]}, "guest_off_its_site_Å": 0.12, "largest_move_of_a_host_atom_Å": 1.43, "the_cell's_moment_μB": 0, "highest_filled_orbital": {"eV": -0.24, "percent_on_the_guest": 0}, "lowest_empty_orbital": {"eV": 4.4, "percent_on_the_guest": 0}}, "-1": {"nearest_atoms_Å": {"O": [2.14, 2.16, 2.16, 2.18, 2.28, 2.63]}, "guest_off_its_site_Å": 0.15, "largest_move_of_a_host_atom_Å": 0.93, "the_cell's_moment_μB": 0, "highest_filled_orbital": {"eV": -0.23, "percent_on_the_guest": 0}, "lowest_empty_orbital": {"eV": 4.33, "percent_on_the_guest": 0}}, "-3": {"nearest_atoms_Å": {"O": [2.16, 2.16, 2.19, 2.19, 2.19, 2.19]}, "guest_off_its_site_Å": 0.01, "largest_move_of_a_host_atom_Å": 0.27, "the_cell's_moment_μB": 0, "highest_filled_orbital": {"eV": -0.21, "percent_on_the_guest": 0}, "lowest_empty_orbital": {"eV": 4.26, "percent_on_the_guest": 0}}}}}, "structure": {"host": {"relaxed_in": "r²SCAN", "relaxed_by": "our DFT code", "cell": {"a": 4.596, "c": 2.953}, "sites": [["Ti", "2a", 0, 0, 0], ["O", "4f", 0.3046, 0.3046, 0]], "starting_structure": "a measured one from the Crystallography Open Database"}, "defect_in_r²SCAN": {"supercell_vectors_Å": [[9.193, 0.0, -2.953], [0.0, 4.596, -8.859], [4.596, 9.193, 0.0]], "the_16_nearest_atoms_from_the_guest_by_charge_Å": {"+1": [["O", -1.39, -1.59, 0.01], ["O", -0.88, 0.92, 1.69], ["O", -0.88, 0.92, -1.69], ["O", 1.1, -0.97, 1.61], ["O", 1.44, -0.64, -1.57], ["O", 2.12, 0.39, -0.88], ["Ti", 0.11, -0.08, 2.87], ["Ti", -0.01, 0.03, -3.02], ["O", -1.34, 3.08, -0.01], ["Ti", -2.18, 2.18, 1.45], ["O", -3.16, 1.31, 0.01], ["Ti", -2.22, 2.18, -1.48], ["O", -1.24, -1.51, -2.91], ["O", 1.43, -3.21, -0.05], ["Ti", -2.17, -2.41, -1.41], ["O", -1.32, -1.49, 2.94]], "-1": [["O", -1.64, -1.33, 0.07], ["O", 1.39, 1.6, 0.1], ["O", 0.85, -0.83, 1.79], ["O", -1.03, 1.06, -1.59], ["O", -1.09, 1.08, 1.71], ["O", 0.73, -1.45, -1.96], ["Ti", -0.13, 0.16, 2.96], ["Ti", -0.21, 0.17, -2.99], ["O", 3.04, -1.16, 0.12], ["O", 1.33, -3.02, 0.11], ["Ti", 2.14, -2.11, 1.64], ["O", 1.31, 1.45, -2.83], ["Ti", -2.42, -2.1, -1.39], ["Ti", 2.17, 2.4, -1.33], ["Ti", 2.44, -2.18, -1.28], ["O", -1.6, -1.24, -2.91]], "-3": [["O", 1.5, 1.49, 0.0], ["O", -1.51, -1.48, 0.0], ["O", 0.97, -0.97, -1.69], ["O", 0.96, -0.97, 1.69], ["O", -0.97, 0.97, -1.69], ["O", -0.98, 0.97, 1.69], ["Ti", -0.02, -0.02, 2.92], ["Ti", -0.01, 0.0, -2.92], ["O", -1.39, 3.17, 0.0], ["O", 1.39, -3.17, 0.0], ["O", 3.18, -1.38, 0.0], ["O", -3.18, 1.38, 0.0], ["Ti", 2.24, -2.26, -1.47], ["Ti", -2.27, 2.24, 1.46], ["Ti", 2.25, -2.26, 1.48], ["Ti", -2.26, 2.26, -1.49]]}}}, "notes": {"on all the methods": ["Charges from +1 to −3 were calculated, in a supercell of 78 atoms whose images lie 9.7 Å apart. There, at one mean-value k-point, away from Γ, VASP relaxed 84 defect structures with PBEsol, and then, with r²SCAN, the best at each charge that the defect held. A relaxation stops, often at its first step in the second functional, once it is predicted to gain under 4 meV more in the first or 8 meV in the second (16 after its first step), and that gain is counted. One that runs out of steps may have up to 50 meV left. The size correction (after Kumagai and Oba) uses a static permittivity of over 200. Of the structures in PBEsol, 28 began from random distortions, at charges of +1, 0 and −3, and 24 of these came to no usable end. Where PBEsol left other forms near the best there, the lowest few were relaxed in r²SCAN too. Next, one in PBEsol began from the best structure of a nearby charge. Last, at +1 and −1, 26 in PBEsol began with two of the host's O atoms joined, which led to a lower state at a charge of −1. That stage, with its finds carried to nearby charges, lowered the first supercell's own state by 0.68 eV at −1.", "This Na has no valence electron left to give once the defect's charge is −3, so at −1 and +1 the further holes are on the host's atoms.", "Only the nearest neighbours are listed, so longer bonds may be left out.", "Every value leaves out spin–orbit coupling, which in r²SCAN hardly changes the host's gap.", "The host was relaxed with its symmetry kept. On a coarser k-mesh that both codes took, VASP's gap with the supercell's PAW files differs from our DFT code's in HSE06 by −0.077 eV (−2.3%), and in DD-RSH-CAM by −0.083 eV (−2.1%). The conduction-band bottom is set by our DFT code's gap, so depths below it from VASP's cells would change by as much against VASP's own.", "DD-RSH-CAM's share of exact exchange comes from the electronic permittivity in r²SCAN, and wasn't made self-consistent. Fitted to the screening in the random-phase approximation on r²SCAN's bands, its inverse range is 1.44 Å⁻¹.", "The search can still miss a lower structure. In 91 settled defects of a random sample, twelve further random starting structures at each charge that they held lowered the least energy at some Fermi level by over 0.1 eV in 11, in r²SCAN's first supercell. The median of those falls was 0.4 eV (17% of the gap), and the largest 1.9 eV. Counting unstable charges too, 27 of 424 states fell by over 0.1 eV. This record's values include no such further random structures.", "To scale any error here, 0.1 eV is 3% of this crystal's gap in HSE06. The tests and other runs of ours that the methods' notes cite mostly used earlier builds of the programs."], "on r²SCAN": ["Aligned by the mean electrostatic potential, HSE06's valence-band top lies 0.63 eV below r²SCAN's, and its conduction-band bottom 0.56 eV above r²SCAN's, whose gap is 2.19 eV with the supercell's settings. Unless it is said below, a deep level stays put while those edges move, so its depth changes by that edge's shift.", "With r²SCAN, VASP also relaxed the states that are stable or nearly so in a larger supercell, of 192 atoms whose images lie 13.0 Å apart, and corrected them likewise. That changed their energies by −0.02 eV at +1, 0.00 eV at 0, +0.08 eV at −1 and +0.21 eV at −3. The results include those changes, while the structures and the relaxation that follows a capture are the first cell's. Any other charge takes the change of the nearest one that was repeated. Counting from the valence-band top, the first cell alone gave (+1/−3) at 0.49 eV. A still larger cell might move the formation energy by up to as much again, either way.", "The level (+1/−1) takes more than one electron at once (negative U), and there the charge 0 lies 0.11 eV higher. The level (−1/−3) takes more than one electron at once (negative U), and there the charge −2 lies 0.54 eV higher by a hydrogen-like estimate.", "At a charge of +1 the defect can capture an electron from the conduction-band bottom, which frees 2.73 eV. Its luminescence isn't settled, since with the atoms held the charge of 0 didn't stay on the defect, so these numbers are only for information. The atoms then move, by 3.6 amu^½ Å in mass-weighted distance, and give 2.53 eV to phonons, so the emission peaks at 0.20 eV. Of that relaxation, 0.20 eV is the correction for the cell's size, mostly for the ions' polarisation beyond it. The motion and its forces are only those within the cell. By the forces that set off that motion, the phonons' mean energy is 30 meV, and so the Huang–Rhys factor is 84. That makes the band 0.65 eV wide at half its height in the cold, and 0.90 eV at 300 K. The two states' parabolas cross 0.00 eV up, which is the classical barrier to capture without light. Any error in HSE06's gap passes into these energies. This capture is at the level (+1/0), 0.65 eV above the valence-band top and 2.73 eV below the conduction-band bottom. That isn't among the levels above, since the state at a charge of 0 misses being stable by 0.11 eV where it comes nearest. In that state, with one unpaired electron and 75% of the atoms' spin on two O, it has 6 O at 2.05 to 2.24 Å, where Ti had 6 O at 1.95 to 1.98 Å, and lies 0.3 Å off the site, and one O atom has moved 1.2 Å off its site, and two O have formed a bond of 1.34 Å.", "O₂ is taken as no richer than at 1000 K and 1 bar, and all else is at 0 K. With the Fermi level less than 1.09 eV below the conduction-band bottom its energy is below zero, so it would form until it had pushed the Fermi level back.", "In such a compound of Ti, HSE06's gap may be too wide as well as too narrow, and the levels' depths err with it. The edges' error also passes into the formation energies of charged states, and of those with a shallow or localised carrier.", "The search didn't go past a charge of +1, at which two O are bonded to each other. Such a state can often take a further hole, so a higher charge may be stable.", "The chemical potentials rest on energies at 0 K in r²SCAN, by our DFT code, of the elements, the host and any competing phases, each relaxed within its symmetry and searched for lower magnetic states in small cells. Those phases were picked from lists of known and predicted crystals by earlier calculations and learned potentials' estimates, so one may have been missed. Unmeasured cells that seem to be only the host with a little of the guest weren't counted.", "By these energies, which may misrank them, this crystal lies at least 14 meV per atom above another form of its formula. Competing phases that are at least four fifths that formula were raised by as much for that part of their atoms, or that difference would count many times over.", "Between the charges +1 and −1 this Na's Bader charge changes by only 0.01 e, so the carriers that make that difference probably lie mostly on the host's atoms.", "Between the charges −1 and −3 this Na's Bader charge changes by only 0.01 e, so the carriers that make that difference probably lie mostly on the host's atoms."], "on HSE06": ["Our DFT code then relaxed the perfect cell and four of the defect's structures in HSE06, on the same lattice. The perfect cell's atoms moved by up to 0.01 Å, which gained 0.06 eV, and the defect's structures were given the same moves beforehand. The valence-band top and the gap of 3.42 eV are HSE06's by our DFT code for the crystal's own cell, whose atoms were relaxed likewise, but on a k-mesh and with its symmetry kept. That widened the gap by 0.04 eV.", "At each structure's end our DFT code searched for a lower electronic state, with the net spin free. The atoms were held in that search, so it can miss a state that is lower only once they have moved. For the states that count it found none more than 0.03 eV lower.", "With r²SCAN, VASP also relaxed the states that are stable or nearly so in a larger supercell, of 192 atoms whose images lie 13.0 Å apart, and corrected them likewise. That changed their energies by −0.02 eV at +1, 0.00 eV at 0, +0.08 eV at −1 and +0.21 eV at −3. HSE06 wasn't run in that cell, and its energies at those charges are given the same changes. Any other charge takes the change of the nearest one that was repeated.", "As the Fermi level rises through the gap, the defect's charge goes from +1 to −1, then −3. (+1/−1) lies 0.72 eV above the valence-band top and 2.70 eV below the conduction-band bottom. It takes more than one electron at once (negative U), and there the charge 0 lies 0.16 eV higher. (−1/−3) lies 0.82 eV above the valence-band top and 2.60 eV below the conduction-band bottom. It takes more than one electron at once (negative U), and there the charge −2 lies 0.81 eV higher by a hydrogen-like estimate.", "Counting from the valence-band top, the study from r²SCAN's energies, in HSE06's gap of 3.38 eV on r²SCAN's structure, has (+1/−1) at 0.54 eV; (−1/−3) at 0.55 eV.", "At a charge of −3, it has 6 O at 2.15 to 2.20 Å, where Ti had 6 O at 1.94 to 1.99 Å.", "The defect's own relaxation in HSE06 gained 0.21 eV at +1, 0.18 eV at 0, 0.12 eV at −1 and 0.05 eV at −3.", "The following capture's numbers are only for information, and aren't settled, since one of its two states isn't counted as stable. At a charge of +1 the defect can capture an electron from the conduction-band bottom, which frees 2.53 eV. Its luminescence isn't settled, since with the atoms held the charge of 0 didn't stay on the defect, so these numbers are only for information. The atoms then move, by 4.3 amu^½ Å in mass-weighted distance, and give 2.81 eV to phonons, which is more than that, so it gives off no light. Of that relaxation, 0.14 eV is the correction for the cell's size, mostly for the ions' polarisation beyond it. The motion and its forces are only those within the cell. By the forces that set off that motion, the phonons' mean energy is 9 meV, and so the Huang–Rhys factor is 318. The two states' parabolas cross 0.01 eV up, which is the classical barrier to capture without light. Any error in HSE06's gap passes into these energies. This capture is at the level (+1/0), 0.88 eV above the valence-band top and 2.53 eV below the conduction-band bottom. That isn't among the levels above, since the state at a charge of 0 misses being stable by 0.16 eV where it comes nearest. In that state, with one unpaired electron and 87% of the atoms' spin on two O, it has 6 O at 2.05 to 2.27 Å, where Ti had 6 O at 1.94 to 1.99 Å, and lies 0.3 Å off the site, and one O atom has moved 1.2 Å off its site, and two O have formed a bond of 1.30 Å.", "In such a compound of Ti, HSE06's gap may be too wide as well as too narrow, and the levels' depths err with it.", "The search didn't go past a charge of +1, at which two O are bonded to each other. Such a state can often take a further hole, so a higher charge may be stable."], "on DD-RSH-CAM": ["Our DFT code then relaxed the perfect cell and four of the defect's structures in DD-RSH-CAM, on the same lattice. The perfect cell's atoms moved by up to 0.02 Å, which gained 0.12 eV, and the defect's structures were given the same moves beforehand. The valence-band top and the gap of 4.12 eV are DD-RSH-CAM's by our DFT code for the crystal's own cell, whose atoms were relaxed likewise, but on a k-mesh and with its symmetry kept. That widened the gap by 0.07 eV. DD-RSH-CAM's share of exact exchange falls from 100% at short range to 14% at long range, which is the inverse of the crystal's electronic permittivity, and is half way between at 0.3 Å. Where a band edge is made of d levels whose shell isn't full, DD-RSH-CAM's gap can be far too wide: by 1 to 3 eV in the monoxides from MnO to NiO (Liu et al., 2020, J. Phys.: Condens. Matter 32, 015502). In our tests it is 0.7 eV too wide in TiO₂, whose shell is empty, and in LiCoO₂, whose cobalt has no moment, it is 6.5 eV where HSE06 gives 4.2.", "At each structure's end our DFT code searched for a lower electronic state, with the net spin free. The atoms were held in that search, so it can miss a state that is lower only once they have moved. For the states that count it found none more than 0.03 eV lower.", "With r²SCAN, VASP also relaxed the states that are stable or nearly so in a larger supercell, of 192 atoms whose images lie 13.0 Å apart, and corrected them likewise. That changed their energies by −0.02 eV at +1, 0.00 eV at 0, +0.08 eV at −1 and +0.21 eV at −3. DD-RSH-CAM wasn't run in that cell, and its energies at those charges are given the same changes. Any other charge takes the change of the nearest one that was repeated.", "As the Fermi level rises through the gap, the defect's charge goes from +1 to −1, then −3. (+1/−1) lies 1.07 eV above the valence-band top and 3.04 eV below the conduction-band bottom. It takes more than one electron at once, but there the charge 0 lies 0.07 eV higher, so near that a negative U isn't shown. (−1/−3) lies 1.15 eV above the valence-band top and 2.96 eV below the conduction-band bottom. It takes more than one electron at once (negative U), and there the charge −2 lies 1.15 eV higher by a hydrogen-like estimate.", "Counting from the valence-band top, the study from r²SCAN's energies, in HSE06's gap of 3.4 eV, has (+1/−1) at 0.54 eV; (−1/−3) at 0.55 eV. That puts (+1/−1) 2.83 eV and (−1/−3) 2.82 eV below HSE06's conduction-band bottom.", "At a charge of −3, it has 6 O at 2.16 to 2.19 Å, where Ti had 6 O at 1.94 to 2.00 Å. At a charge of −1, it has 5 O at 2.14 to 2.28 Å, where Ti had 6 O at 1.94 to 2.00 Å (of which 1 O is now 2.63 Å away), and one O atom has moved 0.9 Å away from the defect's site, and two O have formed a bond of 1.44 Å. At a charge of +1, it has 6 O at 2.10 to 2.37 Å, where Ti had 6 O at 1.94 to 2.00 Å, and one O atom has moved 1.4 Å off its site, and two O have formed a bond of 1.38 Å.", "The defect's own relaxation in DD-RSH-CAM gained 0.34 eV at +1, 0.27 eV at 0, 0.19 eV at −1 and 0.10 eV at −3.", "The following capture's numbers are only for information, and aren't settled, since one of its two states isn't counted as stable. At a charge of +1 the defect can capture an electron from the conduction-band bottom, which frees 2.97 eV. Its luminescence isn't settled, since with the atoms held the charge of 0 didn't stay on the defect, so these numbers are only for information. The atoms then move, by 4.4 amu^½ Å in mass-weighted distance, and give 3.09 eV to phonons, which is more than that, so it gives off no light. Of that relaxation, 0.14 eV is the correction for the cell's size, mostly for the ions' polarisation beyond it. The motion and its forces are only those within the cell. By the forces that set off that motion, the phonons' mean energy is 9 meV, and so the Huang–Rhys factor is 357. The two states' parabolas cross 0.00 eV up, which is the classical barrier to capture without light. Any error in DD-RSH-CAM's gap passes into these energies. This capture is at the level (+1/0), 1.14 eV above the valence-band top and 2.97 eV below the conduction-band bottom. That isn't among the levels above, since the state at a charge of 0 misses being stable by 0.07 eV where it comes nearest. In that state, with one unpaired electron and 89% of the atoms' spin on two O, it has 6 O at 2.05 to 2.28 Å, where Ti had 6 O at 1.94 to 2.00 Å, and lies 0.3 Å off the site, and one O atom has moved 1.3 Å off its site, and two O have formed a bond of 1.29 Å."]}, "run_times": ["HSE06 single point, with a search for lower states, in our DFT code, 2 runs (78 atoms): 18 to 19 s each on one H200.", "HSE06 relaxation, with a search for lower states, in our DFT code, 4 runs (78 atoms): 11 to 28 s each on one H200.", "HSE06 band edges of the host in our DFT code (6 atoms): 11 s on 16 vCPUs (AMD EPYC).", "HSE06 relaxation of the host's own cell in our DFT code (6 atoms): 34 s on 8 vCPUs (Intel Xeon).", "HSE06 band edges of the host in our DFT code (6 atoms): 11 s on 8 vCPUs (AMD EPYC).", "HSE06 relaxation, with a search for lower states, in our DFT code (78 atoms): 574 s on 8 vCPUs (AMD EPYC).", "DD-RSH-CAM single point, with a search for lower states, in our DFT code, 2 runs (78 atoms): 23 to 29 s each on one H200.", "DD-RSH-CAM relaxation, with a search for lower states, in our DFT code, 4 runs (78 atoms): 13 to 44 s each on one H200.", "DD-RSH-CAM band edges of the host in our DFT code (6 atoms): 13 s on 16 vCPUs (AMD EPYC).", "DD-RSH-CAM relaxation of the host's own cell in our DFT code (6 atoms): 21 s on 8 vCPUs (AMD EPYC).", "DD-RSH-CAM band edges of the host in our DFT code (6 atoms): 43 s on 8 vCPUs (Intel Xeon).", "DD-RSH-CAM relaxation, with a search for lower states, in our DFT code (78 atoms): 751 s on 8 vCPUs (AMD EPYC).", "HSE06 single point of a reference in our DFT code, 2 runs (1 to 2 atoms): 18 to 37 s each on 8 vCPUs (AMD EPYC).", "r²SCAN single point, with a search for lower states, in our DFT code, 4 runs (78 atoms): 37 to 80 s each on 8 vCPUs (AMD EPYC, Intel Xeon).", "r²SCAN single point of a reference in our DFT code, 2 runs (1 to 2 atoms): 4 to 6 s each on 8 vCPUs (AMD EPYC)."]}